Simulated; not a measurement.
{"formula": "VMnIr6", "space_group": "P4/mmm", "property": "magnetocrystalline anisotropy and orbital moments", "method": {"name": "r²SCAN with spin–orbit coupling, by second variation with a local stand-in for r²SCAN's exchange–correlation kernel in the spins' response", "program": "dft", "known_error": "On 20 ferromagnetic metals in our tests, given their measured structures and orders, it had the measured easy direction for 15 and the anisotropy constant within a factor of two for 10, but another order can reverse its sign."}, "notes": ["Orbital moments are means over a site's atoms, within atomic spheres, in second variation, and positive where parallel to the atom's spin.", "With so heavy an element, second variation can be a third off a self-consistent result.", "The finest k-mesh has 11,664 points, with 72 empty bands and a smearing of 0.1 eV.", "The anisotropy is for 0 K, and includes the dipolar energy. We haven't tested the orbital moments against measurements.", "An element's sites are numbered as they come in the structure.", "The remaining notes are on the crystal's structure and ground state.", "r²SCAN can give a metal moments that are too large, or that the real one lacks, and can choose the wrong order."], "caution": "Some of these results are doubtful; see the notes after them.", "values": {"anisotropy_constant_MJ_per_m3": 0.59, "anisotropy_energy_meV_per_magnetic_atom": 0.41, "easy_axis": "c", "direction_is_clear_of_the_k_point_error": false, "spin_magnetisation_T": 0.31, "orbital_moments_μB": {"spins along c": {"V": 0.013, "Mn": 0.101, "Ir1": 0.062, "Ir2": 0.043}, "spins along a": {"V": -0.006, "Mn": 0.064, "Ir1": 0.044, "Ir2": 0.048}}}, "structure": {"cell": {"a": 5.398, "c": 3.811}, "sites": [["V", "1a", 0, 0, 0], ["Mn", "1c", 0.5, 0.5, 0], ["Ir", "2f", 0, 0.5, 0], ["Ir", "4k", 0.2471, 0.2471, 0.5]], "relaxed_in": "r²SCAN", "starting_structure": "a calculated one from the Alexandria database"}, "ground_state": {"method": "r²SCAN", "program": "dft", "energy_above_hull_meV_per_atom": 9, "magnetic_order": "ferromagnetic"}, "notes_on_the_results": {"notes": ["Spin–orbit coupling is added to the collinear state by second variation. In r²SCAN the spin moments within atomic spheres are V 0.40, Mn 3.49, Ir1 −0.15, Ir2 −0.12 μB. The magnetic atoms are taken to be those of Mn.", "The easy axis comes out as c. Spins at right angles to it, along a, cost 0.41 meV per magnetic atom more, so K = 0.59 MJ/m³, to within about 0.39 from the k-points and their smearing. K is too near its error, so which direction is easier isn't settled.", "In meV per magnetic atom, the energy along a less that along c is made of +0.382 from spin–orbit coupling in second variation and +0.024 from the dipolar fields of every atom's moment (without a sample's shape). Half the change in each element's spin–orbit energy is V +0.034, Mn −0.613, Ir +0.657. That splits what two elements cause together equally between them, and would add up to the first part if second order were exact. Here the shares add up to +0.079, which is far from it, so they are at best a rough guide to which element causes the anisotropy.", "The anisotropy field 2|K|/M would be 4.7 T and the hardness 2.73, but no field, magnetic hardness or energy product is given as a value, since K's sign isn't settled."]}, "run_times": {"this_property": ["r²SCAN single point with force-theorem magnetic anisotropy (8 atoms, 432 k-points, spin-polarised): 86 s on 4 vCPUs (AMD EPYC).", "r²SCAN single point with force-theorem magnetic anisotropy, 2 runs (8 atoms, 432 k-points, spin-polarised): 45 s (3,456-point k-mesh for the non-self-consistent bands) and 2.5 min (11,664-point k-mesh for the non-self-consistent bands) on 16 vCPUs (AMD EPYC).", "pymatgen, Ewald sums of magnetic dipoles: 2 s on 4 vCPUs (Intel Xeon).", "Together these used 58 vCPU-minutes."]}}